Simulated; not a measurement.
{"formula": "BaTeSe2", "space_group": "P2/m", "property": "spin–orbit splittings at the band edges", "method": {"name": "r²SCAN with spin–orbit coupling", "program": "dft", "known_error": "In our tests on 11 semiconductors with no atom heavier than tellurium, r²SCAN's split-off energies were typically 5% under the measured ones (in Carrier and Wei, arXiv:cond-mat/0403409), while its gaps are usually too narrow, and its spin splittings have had only one test against measurement (Sakano et al., arXiv:1205.3005)."}, "notes": ["The bands, and so the gap, were made self-consistent with spin–orbit coupling, with no atom moved.", "The crystal has an inversion, which with time reversal keeps every level twofold, so no band's spins are split.", "Coordinates of k are in the reciprocal axes of the conventional cell."], "caution": "The crystal's structure or ground state is in some doubt; see the notes after the results.", "values": {"r²SCAN_gap_without_the_coupling_eV": 0.42, "r²SCAN_gap_with_the_coupling_eV": 0.41, "valence_top_at": "near k = (0.38, 0, −0.34)", "conduction_bottom_at": "zone-boundary point k = (0, 0, 0.5)", "valence_spin_splitting_meV": 0, "valence_spin_splitting_coefficient_α_eV_Å": 0, "conduction_spin_splitting_meV": 0, "conduction_spin_splitting_coefficient_α_eV_Å": 0}, "structure": {"cell": {"a": 4.394, "b": 3.984, "c": 7.182, "beta": 105.81}, "sites": [["Ba", "1a", 0, 0, 0], ["Te", "1g", 0.5, 0, 0.5], ["Se", "2n", 0.3985, 0.5, 0.7552]], "relaxed_in": "r²SCAN+rVV10", "starting_structure": "a calculated one from the Alexandria database"}, "ground_state": {"method": "r²SCAN+rVV10", "program": "dft", "energy_above_hull_meV_per_atom": 95, "magnetic_order": "none"}, "notes_on_the_results": {"notes": ["Without the coupling, neither edge is a threefold level that lies clear of the other bands, so no split-off energy is given.", "The remaining notes are on the crystal's structure and ground state.", "Another structure of this formula, one from Alexandria in space group Pm, lies 76 meV per atom below the crystal.", "In r²SCAN+rVV10, a gap as narrow as this crystal's is often half the real one, or less."]}, "run_times": {"this_property": ["r²SCAN single point, 2 runs (4 atoms): 10 s (72 k-points) and 21 s (324 k-points) on 4 vCPUs (Intel Xeon).", "r²SCAN single point with band energies, 2 runs (4 atoms, 192 k-points): 13 s (bands at 16 k-points) and 24 s (bands at 278 k-points) on 4 vCPUs (Intel Xeon).", "r²SCAN+SOC single point with band energies (4 atoms, 120 k-points, with a search for the band edges over many further k-points): 5 s on 16 vCPUs (AMD EPYC).", "Together these used 5.9 vCPU-minutes."]}}